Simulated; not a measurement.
{"formula": "Ge", "space_group": "Fd-3m", "property": "the gap and the moments in a hybrid functional", "method": {"name": "a hybrid functional, starting from the crystal as relaxed in r²SCAN", "program": "dft", "settings": {"hybrid": "r2SCAN0"}, "run_in": "r²SCAN0", "as_run": ["The DFT code calculated the crystal as relaxed in r²SCAN, with no atom moved, in r²SCAN0, which has 25% exact exchange at every range, with the rest of exchange and correlation from r²SCAN."], "in_general": "Bands and any moments are made self-consistent in the hybrid from the ground state's magnetic order, with atoms held and without spin–orbit coupling. The less a crystal screens, the more exact exchange it needs. In our tests against 125 nonmagnetic solids' measured gaps, HSE06 was mostly nearer where PBE0 gave under 5 eV, which averaged 0.5 too wide. PBE0 was nearer above. Beyond 6.5 eV both fell short. The DFT code gives the levels and the moments, and our own scripts find the band edges among them."}, "notes": ["The DFT code calculated the crystal as relaxed in r²SCAN, with no atom moved, in r²SCAN0, which has 25% exact exchange at every range, with the rest of exchange and correlation from r²SCAN."], "values": {"band_gap_by_r²SCAN0_in_eV": 1.47}, "structure": {"origin_choice": 2, "cell": {"a": 5.673}, "sites": [["Ge", "8a", 0.125, 0.125, 0.125]], "relaxed_in": "r²SCAN", "starting_structure": "a measured one from the Crystallography Open Database"}, "notes_on_the_results": {"notes": ["Band gap (r²SCAN0): 1.47 eV, indirect, from Γ to L. The least direct gap is 1.50 eV, at Γ. r²SCAN's own gap is 0.37 eV, and direct."]}, "run_times": {"this_calculation": ["r²SCAN0 single point (2 atoms, 7×7×7 k-mesh): 5 s on 16 vCPUs (Intel Xeon).", "r²SCAN0 single point with band energies (2 atoms, 7×7×7 k-mesh, bands at 3 k-points): 19 s on 16 vCPUs (Intel Xeon).", "Together these used 6.4 vCPU-minutes."]}}